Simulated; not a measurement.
{"formula": "ZrTiAg4", "space_group": "P4/mmm", "property": "optical response and colour of a metal", "method": {"name": "r²SCAN", "program": "dft", "known_error": "In our tests on 21 metals, its reflectance near 633 nm missed the measured one by 4 percentage points in the median, but by 19 to 28 in copper, TiN and AuAl₂, and in an earlier test by 38 in VN."}, "notes": ["The spectrum is that of independent particles, without local fields or spin–orbit coupling. The free electrons' damping isn't calculated, but taken as 0.1 eV. The transitions between bands are smeared by 0.1 eV, and their lifetimes, which would smooth peaks and dips, are left out.", "A reflectance is a flat surface's at normal incidence, and the colour is that of its mirror reflection in daylight. They and ε are means over polarisations. The film is free-standing and has that mean ε, and the sunlight is AM1.5G. The sphere is far smaller than the wavelength, and a value for a range is a mean over photon energy.", "r²SCAN puts the filled d bands of Ag too high, so any transitions from them begin too low, in a true metal by some tenths of an eV. These are the figures of the magnetic order that is given, and can change much with that order. The plasma energy and colour can be far off if the moments are false.", "The lowest plasmon is taken as the first energy at which ε₁ rises through zero with an ε₂ under 2, or under 5 if that zero is sharp. The strongest peak of energy loss can lie far higher. Over 8 eV ε₁ often grazes zero, so the plasmon can be many eV wide, and another zero could have counted. Its energy hasn't been tested against measurement.", "The remaining notes are on the crystal's structure and ground state.", "r²SCAN can give a metal moments that are too large, or that the real one lacks, and can choose the wrong order."], "structure": {"cell": {"a": 3.468, "c": 8.969}, "sites": [["Zr", "1a", 0, 0, 0], ["Ti", "1d", 0.5, 0.5, 0.5], ["Ag", "2g", 0, 0, 0.3386], ["Ag", "2h", 0.5, 0.5, 0.1799]], "relaxed_in": "r²SCAN", "starting_structure": "a calculated one from the Open Quantum Materials Database"}, "values": {"unscreened_plasma_energy_of_free_electrons_eV": 2.85, "least_unscreened_plasma_energy_over_polarisations_eV": 2.2, "polarisation_of_plasmon_and_onset": "across c", "lowest_plasmon_eV": 10.68, "interband_onset_eV": null, "reflectance_percent": {"450 nm": 44, "550 nm": 53, "633 nm": 55, "650 nm": 54}, "permittivity_at_633_nm": {"ε1": -2.0, "ε2": 20}, "interband_ε2": {"0.5 eV": 29, "0.75 eV": 27, "1 eV": 36, "1.25 eV": 35, "1.5 eV": 29, "2 eV": 19, "3 eV": 11, "5 eV": 9.6}, "plasmonic_quality_−ε1/ε2_at_633_nm": 0.1, "colour_CIELAB": {"L*": 78, "a*": -1, "b*": 9, "C*": 9}, "sunlight_absorbed_by_an_opaque_piece_percent": 46, "daylight_through_a_10_nm_film_percent": 29, "width_of_hyperbolic_range_eV": 0.0, "absorption_of_a_small_sphere_in_water_um2_per_um3": {"400 to 700 nm": 18, "700 to 1350 nm": 4.7}, "mean_interband_ε2_from_800_to_2500_nm": 32}, "ground_state": {"method": "r²SCAN", "program": "dft", "energy_above_hull_meV_per_atom": 69, "magnetic_order": "ferrimagnetic"}, "notes_on_the_results": {"notes": ["The free electrons' plasma energy is 2.85 eV (3.1 across c and 2.2 along c). The plasmon is given for light polarised across c, where the crystal conducts best. That polarisation's ε₁ first rises through zero at 0.56 eV, but with an ε₂ of 25 that is too damped to count as a plasmon. The lowest zero that is sharp, or has little loss, is the plasmon at 10.68 eV.", "Up to 8 eV, the mean ε₂ of the transitions between bands has a local peak of 37 at 1.1 eV. For light polarised across c, the ε₂ of the transitions between bands is already over 1 at 0.3 eV, the lowest energy that is looked at, so no onset is given. A clear window, in which it stays under 1 just above the plasmon, is looked for only where the plasmon lies under 5 eV.", "At 633 nm, by axis, ε is 3.3 + 17i across c and −13 + 26i along c. Depending on the polarisation, it reflects 48% across c and 68% along c, a contrast of 20 points.", "The absorption of a small sphere of it in water has no strong, clear peak between 0.5 and 5 eV, but rises to 57 μm² per μm³ by 5 eV. The sphere's plasmon needs ε₁ near −3.5 and a small ε₂.", "From 1.62 eV to 3.13 eV, ε₁ is negative for one polarisation and positive for another, and that is the widest of several such stretches. But to count as hyperbolic it has to be larger in size than ε₂ in both, and no such range is 0.05 eV wide. Within that stretch it comes nearest at 2.68 eV, where ε is 3.1 + 12i across c and −3.5 + 8.6i along c."]}, "run_times": {"this_property": ["r²SCAN single point with independent-particle optics (6 atoms, 784 k-points, 196-point k-mesh for the optics, 94 bands, k·p interpolation between the k-points, spin-polarised): 86 s on 4 vCPUs (AMD EPYC)."]}}